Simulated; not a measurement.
{"formula": "Ba2Au5Si2", "space_group": "P4/mmm", "property": "orbital make-up of the electronic states", "method": {"name": "r²SCAN, with Löwdin's projections of the states", "program": "our DFT code", "known_error": "In our tests on 61 crystals, our DFT code and VASP agreed within 0.05 eV on a centre and 1 point on a share nine times in ten, but another choice of orbitals often changes a share by 10 to 60% of itself, and typically moves a centre by 0.1 eV, or by 0.3 for an early metal's d and 0.7 for a metal's p."}, "notes": ["Our DFT code projects the states on free atoms' orbitals, made orthogonal by Löwdin's method, and our own script averages over energy, so counts and shares are approximate.", "A shell's centre is the mean energy of the middle 80% of its filled states, over all its element's atoms, and its marks are the means around their 10% and 90% points. Its count includes its share of the bonds, so a formally empty shell has one too.", "Energies are from the Fermi level, and states are counted down to −12 eV, or −17 for Ba 5p and Si 3p. A shell may have gaps between its marks, so its centre is a mean and needn't be a level. Weight in a distant band can pull a mark far out, and the centre too.", "Densities of states are of both spins, and are converged to about 5%, except beside narrow peaks and in dips. Those at the Fermi level are averaged over about 0.1 eV, so beside a steep edge they take in its tail.", "The empty d shell of Ba is projected on for the shares, and not for the counts.", "The d shell of Ba is wide enough to take in part of the neighbours' states, so its weight at the Fermi level can be too high.", "These states are calculated without spin–orbit coupling, which would split Au 5d and Ba 5p."], "caution": "Some of these results are doubtful; see the notes after them.", "values": {"filled_shells": {"Ba 5p": {"electrons_per_atom": 6.0, "centre_eV": -14.3, "lower_mark_eV": -14.5, "upper_mark_eV": -14.1}, "Au 5d": {"electrons_per_atom": 9.7, "centre_eV": -4.93, "lower_mark_eV": -6.2, "upper_mark_eV": -4.0}, "Si 3p": {"electrons_per_atom": 3.5, "centre_eV": -3.62, "lower_mark_eV": -6.9, "upper_mark_eV": -0.8}}, "states_at_the_fermi_level_per_eV_per_atom": 0.31, "mean_states_per_eV_per_atom_in_ranges_from_the_fermi_level": {"−1.5 to 0 eV": 0.26, "−0.3 to 0 eV": 0.28, "0 to 0.3 eV": 0.31, "0 to 1.5 eV": 0.5}, "shares_at_the_fermi_level_percent": {"Ba 5d": 34, "Si 3p": 19, "Au 5d": 7, "the rest": 41}, "states_at_the_fermi_level_per_eV_per_atom_of_its_element": {"Ba 5d": 0.47, "Au 5d": 0.036, "Si 3p": 0.27}}, "structure": {"cell": {"a": 4.81, "c": 10.307}, "sites": [["Ba", "1a", 0, 0, 0], ["Ba", "1b", 0, 0, 0.5], ["Au", "1c", 0.5, 0.5, 0], ["Au", "4i", 0, 0.5, 0.274], ["Si", "2h", 0.5, 0.5, 0.2354]], "relaxed_in": "r²SCAN", "starting_structure": "a calculated one from the Alexandria database"}, "ground_state": {"method": "r²SCAN", "program": "our DFT code", "energy_above_hull_meV_per_atom": 67, "magnetic_order": "none"}, "notes_on_the_results": {"notes": ["Within 1.5 eV of the Fermi level the density of states, per eV and atom and averaged over about 0.1 eV, is highest (0.74) at +1.05 eV. Within 1.5 eV of the Fermi level it is lowest (0.18) at −0.30 eV.", "The rest of the states lies in shells that aren't named, such as most elements' outer s, or in no orbital, as between the atoms. At the Fermi level it is so large that the named shells are a poor description. Most metals' empty p shells aren't projected on, so their neighbours' counts and shares take in part of that weight."]}, "run_times": {"this_property": ["Our DFT code, r²SCAN single point with density of states, 2 runs (9 atoms, 256 k-points, 1,372-point k-mesh for the density of states): 18 to 20 s each on 16 vCPUs (AMD EPYC).", "Of these, the runs added for the analysis of the shells (methods run: r²SCAN) used 4.8 vCPU-minutes.", "Of these, the runs added for the analysis of the Fermi level (methods run: r²SCAN) used 5.3 vCPU-minutes.", "A calculation may also rest on runs that weren't added for it."]}}